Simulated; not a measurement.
{"film": "amorphous In–Ga–Zn oxide (In:Ga:Zn = 1:2:1)", "defect": "an oxygen vacancy", "method": "Plane-wave PAW DFT in VASP 6.6.1, with the potentials In_d, Ga_d_GW, Zn, O and H, at 450 eV, in a periodic amorphous cell of about 72 metal atoms, made self-consistent at the one k-point (¼, ¼, ¼). Each run begins with a rough one in PBEsol, which in a charged cell gives a BRMIX warning, as it starts from neutral atoms. Every run is a single point at a structure that r²SCAN relaxed in our DFT code, in a cell that a learned potential had quenched. A defect's structure is a minimum from a search about one site. It needn't be the lowest there, nor its charge the stable one. The cell has one defect for about 100 O, and a uniform background cancels any charge. Its O are matched to the perfect film's by the least movement, which also names any vacant site, and a distance from the defect is from the nearest of that site and its H. r²SCAN and LAK are meta-GGAs, and HSE06 is a screened hybrid. A hyperfine coupling, as ESR or ENDOR sees it, is between the cell's one unpaired electron and a nucleus, with the atoms at rest, scalar relativity and no spin–orbit coupling. It has an isotropic (Fermi contact) part and a dipolar one, and its principal values include both. The core's polarisation is included for O, and left out for the metals. The nuclear g-factors are 5.586 for ¹H, −0.758 for ¹⁷O, 1.231 for ¹¹⁵In, 1.344 for ⁶⁹Ga and 0.350 for ⁶⁷Zn, from PySCF's table. An atom's spin is that within its own sphere, so the atoms' spins add up to less than one, and H's small sphere holds only about 37% of a neutral H atom's. The spread is the share of the atoms over which the spin lies, by the participation ratio of their spins' sizes. The pattern's standard deviation is that in field of all the ESR lines together, resolved splittings included, from the couplings of all the cell's In, Ga and H, taken as those isotopes, over all directions, at a g of 2 and in a much greater field. It isn't one line's width, and where one nucleus gives most of it, ESR may see separate lines. In, Ga and Zn count as bonded to O within 2.65, 2.35 and 2.5 Å, and to H within 2.45, 2.2 and 2.25, and H to O within 1.3.", "film's_making": "The film is modelled by 8 cubic, periodic and stoichiometric cells of 171 atoms, with no surface and no hydrogen of their own. A learned potential cooled each from a melt, at 10 K/ps from 1,900 to 700 K, at no pressure. r²SCAN relaxed the cells to zero pressure, though a cube keeps a shear stress of about 1 GPa, and aged them: it put a vacancy (neutral, and +2) or a proton at each O, or a hydride beside each metal atom, relaxed, undid that and relaxed again, and kept any form that was over 0.04 eV lower with no O–O or metal–metal bond. A wider search can still find lower ones. A sputtered or ALD film isn't made so, and its structure may differ.", "known_errors": "Such a form is almost never the stable one, and many sites have none. Of about 2,100, 99% lay over the mean of the two neighbouring charges in HSE06, and a neutral H atom by 1.7 to 3.2 eV. In eight small radicals in r²SCAN, each element's largest principal values were on average within 3% of those of PySCF with all electrons. In another, whose spin lies in a p orbital of O, r²SCAN's isotropic part there was 50% too large, and HSE06's 4%. At a Zn with spin in its d shell, the core's term that is left out can exceed the isotropic coupling. In six defects' cells in r²SCAN, four k-points moved the largest isotropic coupling by at most 3%, though in three the gap closed, so a larger cell, which wasn't tried, might not hold the electron so. LAK's and HSE06's values are at r²SCAN's structure, and would differ at their own. No second code has repeated a film.", "lab_check": "Against the largest principal values at ten nuclei, of interstitial Zn in ZnSe, H in CaF₂, muonium in MgO and the radicals ZnH, GaO and InO, HSE06's median miss was 5%, with eight within 30%, which passes our bars of 15% and three quarters. r²SCAN's was 5%, and LAK's 6%. But the only Ga and In among them, in GaO and InO, were 46 and 68% too small in HSE06, 30 and 44% in r²SCAN, and 10 and 12% in LAK. We found no measured coupling of a vacancy, or in a film.", "series": "Hyperfine couplings: oxygen vacancies in amorphous In–Ga–Zn oxide (In:Ga:Zn = 1:2:1)", "cell": {"name": "cell 2, site 124", "atoms_with_no_defect": "In18 Ga36 Zn18 O99", "side_Å": 12.88, "film's_density_g/cm³": 5.66}, "charge": "+1", "metals_about_the_vacant_site_in_the_perfect_film": "Ga2Zn", "atoms_within_4_Å_of_the_defect_or_described_below,_by_their_numbers_in_this_cell,_xyz_in_Å": "the vacant site: 0.00 0.00 0.00; Ga 19: -1.59 -0.99 -0.12; Zn 64: 1.36 -0.42 -1.23; Ga 47: 0.54 1.69 0.71; O 85: -0.91 2.40 -0.06; O 97: 0.73 -2.60 0.69; O 120: 2.77 -0.80 0.07; O 167: -1.77 -1.67 1.57; O 84: 1.39 1.25 -2.23; O 123: -2.90 0.34 -0.25; Ga 43: 0.01 -1.98 2.36; O 157: -0.14 -0.29 3.11; O 91: 1.04 -1.95 -2.26; O 138: 2.24 2.27 0.24; O 105: -1.95 -2.23 -1.39; Ga 50: -2.60 2.00 0.57; O 93: 0.88 2.34 2.36; Ga 48: 2.58 -2.34 1.08; O 99: -2.26 1.86 2.39; Ga 46: 2.78 2.26 -1.52; O 83: -1.21 2.78 -2.60; In 16: 0.12 1.77 -3.82", "about_this_form": ["This form is a minimum in r²SCAN, but not in HSE06. Relaxing it in HSE06 in our DFT code led to another structure, with a move of 0.9 Å and a formation energy about 0.5 eV lower. All values here, HSE06's included, are at r²SCAN's structure.", "A wider search in r²SCAN has since found a lower form at this site and charge."], "electrons": "one more than O²⁻, OH⁻, H⁻ and H₂ need", "spin's_spread": {"r²SCAN": 0.066, "LAK": 0.069, "HSE06": 0.06}, "atom_with_the_most_spin_in_its_sphere": {"r²SCAN": "Ga 19", "LAK": "Ga 19", "HSE06": "Ga 19"}, "nuclei,_which_are_any_H_and_the_atoms_with_the_most_spin_or_contact_density": [{"nucleus": "⁶⁹Ga of atom 19", "neighbours": "O at 1.81, 1.83 and 1.87 Å; nearest metal Ga at 3.12 Å", "from_the_defect_Å": 1.88, "in_the_perfect_film": "O at 1.84, 1.84, 1.85 and 1.89 Å; nearest metal Ga at 3.09 Å", "moved_from_there_Å": 0.06, "spin_in_s,_p_and_d": {"r²SCAN": "0.047 0.069 0.006", "LAK": "0.045 0.066 0.006", "HSE06": "0.046 0.071 0.008"}, "isotropic_coupling_MHz": {"r²SCAN": 887, "LAK": 874, "HSE06": 850}, "principal_values_MHz": {"r²SCAN": [841, 841, 979], "LAK": [825, 825, 971], "HSE06": [803, 803, 944]}}, {"nucleus": "⁶⁹Ga of atom 47", "neighbours": "O at 1.79, 1.81 and 1.86 Å; nearest metal Ga at 2.78 Å", "from_the_defect_Å": 1.91, "in_the_perfect_film": "O at 1.83, 1.83, 1.84 and 1.89 Å; nearest metal Ga at 2.83 Å", "moved_from_there_Å": 0.16, "spin_in_s,_p_and_d": {"r²SCAN": "0.027 0.047 0.008", "LAK": "0.026 0.045 0.008", "HSE06": "0.026 0.049 0.009"}, "isotropic_coupling_MHz": {"r²SCAN": 502, "LAK": 494, "HSE06": 476}, "principal_values_MHz": {"r²SCAN": [468, 471, 568], "LAK": [458, 459, 566], "HSE06": [440, 443, 543]}}, {"nucleus": "¹⁷O of atom 85", "neighbours_(and_how_many_O_each_metal_has)": "Ga at 1.79 Å (3 O), Ga at 1.84 Å (4 O), Ga at 2.01 Å (5 O)", "from_the_defect_Å": 2.57, "in_the_perfect_film": "Ga at 1.83 Å (4 O), Ga at 1.83 Å (4 O), Ga at 2.08 Å (5 O)", "moved_from_there_Å": 0.43, "spin_in_s,_p_and_d": {"r²SCAN": "0.004 0.063 0.000", "LAK": "0.004 0.066 0.000", "HSE06": "0.004 0.059 0.000"}, "isotropic_coupling_MHz": {"r²SCAN": -33.2, "LAK": -36.7, "HSE06": -32.4}, "principal_values_MHz": {"r²SCAN": [-19.9, -20.7, -59.1], "LAK": [-23.6, -24.2, -62.3], "HSE06": [-19.7, -20.4, -57.0]}}, {"nucleus": "⁶⁷Zn of atom 64", "neighbours": "O at 1.87, 1.95 and 1.96 Å; nearest metal Ga at 2.98 Å", "from_the_defect_Å": 1.88, "in_the_perfect_film": "O at 1.89, 1.97, 1.98 and 2.00 Å; nearest metal Ga at 3.07 Å", "moved_from_there_Å": 0.1, "spin_in_s,_p_and_d": {"r²SCAN": "0.007 0.021 0.015", "LAK": "0.005 0.021 0.016", "HSE06": "0.010 0.023 0.012"}, "isotropic_coupling_MHz": {"r²SCAN": 31.1, "LAK": 21.0, "HSE06": 38.3}, "principal_values_MHz": {"r²SCAN": [24.3, 26.4, 42.6], "LAK": [13.8, 15.9, 33.3], "HSE06": [31.6, 33.5, 49.7]}}, {"nucleus": "¹⁷O of atom 84", "neighbours_(and_how_many_O_each_metal_has)": "Ga at 1.86 Å (4 O), Zn at 1.95 Å (3 O), In at 2.10 Å (5 O)", "from_the_defect_Å": 2.91, "in_the_perfect_film": "Ga at 1.84 Å (4 O), Zn at 2.00 Å (4 O), In at 2.07 Å (5 O)", "moved_from_there_Å": 0.3, "spin_in_s,_p_and_d": {"r²SCAN": "0.002 0.031 0.000", "LAK": "0.002 0.032 0.000", "HSE06": "0.003 0.029 0.000"}, "isotropic_coupling_MHz": {"r²SCAN": -20.6, "LAK": -21.9, "HSE06": -20.3}, "principal_values_MHz": {"r²SCAN": [-14.3, -14.5, -33.1], "LAK": [-15.8, -16.0, -33.8], "HSE06": [-14.4, -14.5, -32.0]}}, {"nucleus": "¹¹⁵In of atom 16", "from_the_defect_Å": 4.21, "in_the_perfect_film": "O at 2.07, 2.10, 2.17, 2.20 and 2.24 Å; nearest metal Ga at 2.94 Å", "moved_from_there_Å": 0.14, "spin_in_s,_p_and_d": {"r²SCAN": "0.001 0.000 0.000", "LAK": "0.001 0.000 0.000", "HSE06": "0.001 0.000 0.000"}, "isotropic_coupling_MHz": {"r²SCAN": 21.8, "LAK": 15.6, "HSE06": 20.6}, "principal_values_MHz": {"r²SCAN": [21.4, 21.7, 22.4], "LAK": [15.2, 15.5, 16.2], "HSE06": [20.2, 20.4, 21.2]}}], "ESR_pattern's_standard_deviation_mT": {"whole": {"r²SCAN": 41.0, "LAK": 40.4, "HSE06": 39.2}, "without_the_nucleus_that_adds_most": {"r²SCAN": 20.5, "LAK": 20.1, "HSE06": 19.5}}, "run_times": ["r²SCAN single point with spin, and hyperfine couplings, in VASP (170 atoms): 2,354 s on 16 vCPUs (AMD EPYC).", "LAK single point with spin, and hyperfine couplings, in VASP (170 atoms): 2,823 s on 16 vCPUs (AMD EPYC).", "HSE06 single point with spin, and hyperfine couplings, in VASP (170 atoms): 4,895 s on 32 vCPUs (AMD EPYC)."]}